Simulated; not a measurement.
{"formula": "KOs(PO4)2", "space_group": "R-3", "property": "Bader charges", "method": {"name": "r²SCAN, with Bader's analysis of the density", "program": "our DFT code", "known_error": "In our tests on over 100 crystals, our DFT code's and VASP's mean charges of an element differed by 0.01 e in the median, and by about 0.3 e at most, in perchlorates, where our DFT code's match a calculation with all the electrons."}, "notes": ["Sites are numbered by element in the order of the structure's list, and are given only where an element's atoms differ by 0.05 e or more.", "A Bader charge is not an oxidation state: in a salt it's usually smaller, and in an alloy it also counts how the atoms share the space.", "Our own script averages the atoms' charges, and gives any maximum of the density on a bond between two like atoms of a non-metal or metalloid to those atoms.", "The values leave out spin–orbit coupling.", "The remaining notes are on the crystal's structure and ground state.", "With spin–orbit coupling a gap in r²SCAN is usually too narrow, so it needn't be nearer the real one than the gap without.", "The magnetic orders were compared without spin–orbit coupling, which is strong on Os, and can change which is lowest.", "r²SCAN can choose the wrong magnetic order, or give one to a crystal that really has none."], "caution": "The crystal's structure or ground state is in some doubt; see the notes after the results.", "values": {"mean_charges_e": {"K": 0.91, "Os": 2.54, "P": 3.87, "O": -1.4}, "charges_of_unlike_sites_e": {"O1": -1.52, "O2": -1.36}, "mean_basin_volumes_Å3": {"K": 22.1, "Os": 10.5, "P": 2.9, "O": 15.7}}, "structure": {"cell": {"a": 4.792, "c": 25.224}, "sites": [["K", "3a", 0, 0, 0], ["Os", "3b", 0, 0, 0.5], ["P", "6c", 0, 0, 0.235], ["O", "6c", 0, 0, 0.2937], ["O", "18f", 0.016, 0.3819, 0.8786]], "relaxed_in": "r²SCAN", "starting_structure": "a calculated one, made by putting other elements into a structure from the Materials Project or the Crystallography Open Database and relaxing it with the learned potential PET-OMat"}, "ground_state": {"method": "r²SCAN", "program": "our DFT code", "energy_above_hull_meV_per_atom": 9, "magnetic_order": "antiferromagnetic"}, "notes_on_the_results": {"notes": ["The remaining notes are on the crystal's structure and ground state.", "A non-collinear magnetic order, of which none was calculated, is likely to be lower.", "Without a U, the gap in r²SCAN of a compound with moments on an open d shell can be several times too narrow."]}, "run_times": {"this_property": ["Our DFT code, r²SCAN single point with Bader charges (24 atoms, 128 k-points, spin-polarised): 51 s on 16 vCPUs (Intel Xeon)."]}}